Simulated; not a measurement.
{"formula": "MgNi15Al4", "space_group": "P4/mmm", "property": "magnetic ground state among collinear orders", "method": {"name": "r²SCAN", "program": "dft", "known_error": "On metals of V to Ni other than oxides and halides in our tests, it told rightly whether a magnet has a net moment or is an antiferromagnet in 82 of 96, made strong magnets' net moments 14% too large on average, and gave moments to 13 of 22 that have no magnetic order. Its competing phases and elements may have used any of our builds. Put on one zero, their energies agreed within 0.13 meV per atom in nine of ten, but about one magnetic run in fifty ended in another state."}, "notes": ["The moments are spins alone, and a site's is that within a sphere whose radius is about 0.4 of its atom's shortest bond.", "A label such as Ni1 counts that element's sites, in the structure's order.", "Moments that are too large can reverse the polarisation's sign, as they do in iron.", "In our tests r²SCAN made most magnetic metals' net moments too large, a few by over half. A weak moment can be several times too large, and even a large one may not be real."], "caution": "Some of these results are doubtful; see the notes after them.", "structure": {"cell": {"a": 3.544, "c": 17.684}, "sites": [["Mg", "1a", 0, 0, 0], ["Ni", "1c", 0.5, 0.5, 0], ["Ni", "2e", 0, 0.5, 0.5], ["Ni", "2h", 0.5, 0.5, 0.2032], ["Ni", "2h", 0.5, 0.5, 0.4011], ["Ni", "4i", 0, 0.5, 0.1047], ["Ni", "4i", 0, 0.5, 0.3018], ["Al", "2g", 0, 0, 0.2025], ["Al", "2g", 0, 0, 0.4009]], "relaxed_in": "r²SCAN", "starting_structure": "a calculated one from the Alexandria database"}, "values": {"magnetic_order": "ferromagnetic", "kind_of_order_is_decided_in_this_method": true, "net_moment_μB_per_formula_unit": 4.94, "magnetisation_T": 0.26, "site_moments_μB": {"Ni1": 0.48, "Ni2": 0.36, "Ni3": 0.39, "Ni4": 0.36, "Ni5": 0.45, "Ni6": 0.36, "Al1": -0.03, "Al2": -0.03}, "spin_polarisation_at_fermi_level_percent": -59, "list_of_orders": [{"order": "parallel spins", "energy_meV_per_magnetic_atom": 0}, {"order": "spins opposed in all of the Ni3–Ni4 pairs at 3.50 Å and none of the Ni4–Ni4 pairs at 3.50 Å (0.4 μB on only 73% of the Ni)", "energy_meV_per_magnetic_atom": 9.6}, {"order": "spins opposed in none of the Ni3–Ni4 pairs at 3.50 Å and all of the Ni4–Ni4 pairs at 3.50 Å (0.4 μB on only 73% of the Ni)", "energy_meV_per_magnetic_atom": 11.6}]}, "ground_state": {"method": "r²SCAN", "program": "dft", "energy_above_hull_meV_per_atom": 19}, "notes_on_the_results": {"notes": ["By their coarse meshes of k-points, the list's energies can be several meV off.", "The polarisation is averaged over about 0.1 eV, and is negative since it favours the minority spin.", "This is the lowest state found from 46 collinear starts. The list's distances and energies, per Ni, are from rougher runs with fewer k-points, on the structure relaxed from parallel spins. With the two compared states relaxed and with the full k-points, the best other state lies 9.4 meV per Ni higher. The list leaves out the state without moments, which lies at +33."]}}